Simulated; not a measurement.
{"formula": "CuS", "space_group": "P6_3/mmc", "property": "the optical frequencies, with the atoms that move in each", "method": {"name": "lattice dynamics at Γ, starting from the crystal as relaxed in AM05", "program": "VASP 6.6.1", "run_in": "AM05", "as_run": ["VASP calculated the vibrations at Γ from displacements in AM05, for the relaxed crystal."], "in_general": "The harmonic frequencies at the zone centre of the primitive cell are calculated in the ground state's own method and magnetic order, for a metal or an insulator. They leave out the longitudinal shift, anharmonicity and the rest of the zone, so they can't show that a crystal is stable. Against 15 or more crystals' measurements, r²SCAN's and HSE06's highest frequency was typically 2 or 3% off, more if soft. Our DFT code gives the force constants, or VASP the forces on displaced atoms, from which our own scripts take them. The scripts impose the crystal's symmetry and the acoustic sum rule, and find the modes."}, "notes": ["VASP calculated the vibrations at Γ from displacements in AM05, for the relaxed crystal."], "caution": "Some of these results are doubtful; see the notes after them.", "values": {"lowest_optical_vibration_at_Γ_in_cm⁻¹": -38, "highest_vibration_at_Γ_without_the_longitudinal_shift_in_cm⁻¹": 452}, "structure": {"cell": {"a": 3.745, "c": 16.232}, "sites": [["Cu", "2c", "1/3", "2/3", 0.25], ["Cu", "4f", "1/3", "2/3", 0.6075], ["S", "2d", "1/3", "2/3", 0.75], ["S", "4e", 0, 0, 0.0646]], "relaxed_in": "AM05", "starting_structure": "a measured one from the Crystallography Open Database"}, "notes_on_the_results": {"notes": ["Optical vibrations at Γ in cm⁻¹, each with the element that has the largest share of its kinetic energy: 38i (92% Cu), 33i (98% Cu), 25i (×2, 68% Cu), 23i (×2, 69% Cu), 25 (×2, 68% Cu), 64 (×2, 77% Cu), 65 (×2, 77% Cu), 106 (86% Cu), 116 (75% Cu), 151 (100% Cu), 204 (65% S), 216 (75% S), 248 (×2, 68% S), 248 (×2, 68% S), 270 (×2, 77% S), 271 (×2, 78% S), 276 (85% S), 285 (93% S), 370 (×2, 67% S), 370 (×2, 67% S), 450 (100% S), 452 (100% S).", "The lowest frequency is too near zero to tell whether the crystal would distort, since for such a vibration a real one under 38 cm⁻¹ can't be told from an imaginary one.", "By site, the lowest vibration's kinetic energy is 77% Cu1 and 15% Cu2.", "With an imaginary vibration, no element's frequency in step with its copies is given, nor the root mean square of all."], "on_the_method": {"caveats": ["The lowest frequency is too near zero to tell whether the crystal would distort, since for such a vibration a real one under 38 cm⁻¹ can't be told from an imaginary one."]}}, "run_times": {"this_calculation": ["VASP, AM05 forces in one displaced cell for Γ phonons, 12 runs (12 atoms, 507 k-points): 92 s to 5.3 min each on 16 vCPUs, summing to 36 min."]}}